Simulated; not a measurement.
{"formula": "Dy4Te3S4", "space_group": "C2/m", "property": "band gap under pressure", "method": {"name": "r²SCAN+rVV10, from cells of slightly less and more volume with the shape and atoms relaxed, at 0 K", "program": "our DFT code", "known_error": "In our tests of r²SCAN on nine mostly stiff crystals without moments, the gap's dE/d ln V was on average 1.0 eV from the measured one and its dE/dP 7 meV per GPa, though a soft crystal's error per GPa can be many times that; none of those tests used our PAW files with 4f in the core."}, "notes": ["With 4f held in the core, the band edges are those of the other electrons, and the real crystal may have a 4f level between them.", "The slopes leave out spin–orbit coupling, which can change them.", "The remaining notes are on the crystal's structure and ground state.", "Dy is calculated as trivalent, with its 4f electrons held in the core, so their moment and levels are left out. Its PAW file is pslibrary's, regenerated with an added f projector that was set by agreement with VASP.", "The gap in r²SCAN+rVV10 is typically 20 to 30% too narrow, by our tests.", "The ground state's values with spin–orbit coupling are our DFT code's without it, plus the changes that VASP finds in r²SCAN, since our DFT code can't add it with our PAW files that hold 4f electrons in the core."], "structure": {"cell": {"a": 6.693, "b": 13.771, "c": 6.68, "beta": 103.2}, "sites": [["Dy", "8j", 0.2394, 0.3394, 0.744], ["Te", "2a", 0, 0, 0], ["Te", "4i", 0.3673, 0, 0.6348], ["S", "4g", 0, 0.2824, 0], ["S", "4h", 0, 0.2113, 0.5]], "relaxed_in": "r²SCAN+rVV10", "starting_structure": "a calculated one from the Materials Project"}, "values": {"gap_slope_with_pressure_meV_per_GPa": -40.0, "gap_slope_with_log_volume_eV": 2.34, "least_direct_gap_slope_with_log_volume_eV": 2.11, "hydrostatic_bulk_modulus_GPa": 58.5}, "ground_state": {"method": "r²SCAN+rVV10", "program": "our DFT code", "energy_above_hull_meV_per_atom": 0, "band_gap_eV": 1.65, "band_gap_with_spin_orbit_eV": 1.59, "magnetic_order_without_4f_moments": "none"}, "notes_on_the_results": {"notes": ["With 2% less and more volume (steps of 0.02 in ln V), and the shape and atoms relaxed, the pressure changes by +1.22 and −1.12 GPa, which is a bulk modulus of 58.5 GPa. Each 1% of volume changes a by 0.29%, b by 0.37% and c by 0.32%, and the angles too.", "The r²SCAN+rVV10 gap changes by −48 meV when squeezed and by +45 meV when stretched, so dE/d ln V is 2.34 eV and dE/dP is −40.0 meV per GPa.", "The least direct gap changes by −43 meV when squeezed and by +41 meV when stretched, so its dE/d ln V is 2.11 eV and its dE/dP is −36.1 meV per GPa."]}, "run_times": {"this_property": ["Our DFT code, r²SCAN+rVV10 relaxation in a fixed cell, 7 runs (11 atoms, 135 k-points): from 9 s (1 step) to 40 s (5 steps) on 16 vCPUs (AMD EPYC), summing to 2.7 min.", "Our DFT code, r²SCAN+rVV10 single point with band energies, 3 runs (11 atoms, 36 k-points): from 7 s (bands at 46 k-points) to 13 s (bands at 45 k-points) on 16 vCPUs (AMD EPYC), summing to 28 s.", "Together these used 50 vCPU-minutes."]}}